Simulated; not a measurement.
{"formula": "Sr4FeMoO8", "space_group": "C2/m", "property": "effective masses", "method": {"name": "r²SCAN+U without spin–orbit coupling or phonons, as the bare bands' conductivity masses, averaged over each edge's carriers at 300 K", "program": "The DFT code and BoltzTraP2 26.3.1"}, "notes": ["A carrier's mass is the harmonic mean over directions.", "The distance to the next band is the least at one k-point, among the states within 0.1 eV of the edge.", "The masses are averaged over magnetic domains.", "The moments are held in their order, which a real crystal may have lost at 300 K. Another order, even of nearly the same energy, can halve or double a heavy mass.", "Values are capped at 50 mₑ. A heavier mass is only rough, and the interpolation's noise can make it far too light.", "These masses can depend strongly on the U, and with the same U two codes differed by a quarter in one of our tests. Real carriers in such a crystal may hop as small polarons, which are left out.", "The remaining notes are on the crystal's structure and ground state.", "The gap in r²SCAN+U may be too narrow, but a U on Mo or W can also open a gap in a crystal that is really a metal.", "r²SCAN+U can choose the wrong magnetic order, or give one to a crystal that really has none.", "With a U, an order of the d orbitals can distort a crystal far more than it really does."], "caution": "Some of these results are doubtful; see the notes after them.", "structure": {"cell": {"a": 5.536, "b": 12.728, "c": 5.537, "beta": 90.97}, "sites": [["Sr", "4g", 0, 0.3519, 0], ["Sr", "4h", 0, 0.1462, 0.5], ["Fe", "2a", 0, 0, 0], ["Mo", "2d", 0, 0.5, 0.5], ["O", "4g", 0, 0.1615, 0], ["O", "4h", 0, 0.3397, 0.5], ["O", "4i", 0.2458, 0, 0.7454], ["O", "4i", 0.2613, 0, 0.2546]], "relaxed_in": "r²SCAN+U (U = 2.5 eV on Fe and 2.7 eV on Mo)", "starting_structure": "a calculated one from the Materials Project"}, "values": {"electron_mass_mₑ": 1.3, "electron_masses_by_direction_mₑ": {"at 2° from [10−1]": 0.74, "at 2° from [101]": 0.95, "along b": "over 50"}, "electron_density_of_states_mass_mₑ": 2.9, "effective_density_of_conduction_states_at_300_K_per_cm3": 1.2e+20, "distance_to_the_next_conduction_band_of_its_spin_eV": 0.44, "hole_mass_mₑ": 7.1, "hole_masses_by_direction_mₑ": {"along b": 4.2, "along [10−1]": 6.0, "along [101]": 41}, "hole_density_of_states_mass_mₑ": 6.8, "effective_density_of_valence_states_at_300_K_per_cm3": 4.5e+20, "distance_to_the_next_valence_band_of_its_spin_eV": 0.56}, "ground_state": {"method": "r²SCAN+U", "program": "dft", "energy_above_hull_meV_per_atom": 0, "magnetic_order": "antiferromagnetic"}, "notes_on_the_results": {"notes": ["Electrons: 0.74 mₑ at 2° from [10−1], 0.95 at 2° from [101] and 890 along b, with a harmonic mean of 1.25. Their density-of-states mass, with all bands and valleys, is 2.90 mₑ. At the edge's own wavevector, the next band of its spin lies 0.53 eV higher. Among the states within 0.1 eV of the edge, that vertical distance falls to about 0.44 eV.", "The magnetic cell is twice as large as the crystal's primitive cell. That folds the bands, so the next band can be the same one, brought from another wavevector.", "The remaining notes are on the crystal's structure and ground state.", "The crystal's relaxation began in space group Cmmm with 14 atoms in the primitive cell, and didn't keep that symmetry."], "on_the_method": {"known_error": "We have no test on magnets or on bands as narrow as its holes', whose masses depend strongly on the functional and the U, and whose real carriers often hop as small polarons."}}, "run_times": {"this_property": ["r²SCAN+U single point with band energies, 5 runs (28 atoms, 120 k-points, spin-polarised): from 56 s (bands at 76 k-points) to 2.3 min (bands at 320 k-points) on 16 vCPUs (AMD EPYC), summing to 8.7 min.", "BoltzTraP2, band interpolation and Boltzmann transport (28 atoms, 4 bands, 589 irreducible k-points): 6 s on 4 vCPUs (AMD EPYC).", "Together these used 2.3 vCPU-hours."]}}